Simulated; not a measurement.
{"formula": "Sc2Co2Ge2C", "space_group": "C2/m", "property": "relaxed structure and formation energy", "method": {"name": "r²SCAN", "program": "dft", "known_error": "On magnetic metals in our tests, it missed measured formation enthalpies by 0.08 eV per atom and volumes by 2% on average. Its competing phases and elements may have used any of our builds. Put on one zero, their energies agreed within 0.13 meV per atom in nine of ten, but about one magnetic run in fifty ended in another state."}, "notes": ["A learned potential took the relaxation's first steps, and DFT finished it. No distortion of lower symmetry was looked for, except any that an order of spins or orbitals brings, so the crystal may be unstable against one.", "The hull is built from a list of measured and predicted phases of these elements, in the same method. Most of those were relaxed by a learned potential and then loosely by DFT, which in a few left the potential's cell as it was.", "In our tests the cohesive energies of 22 transition metals missed by 0.4 eV per atom on average, and a compound carries its elements' errors in proportion.", "The states at the Fermi level are averaged over about 0.1 eV.", "Our list of phases has no other structure of this formula, so none was compared.", "r²SCAN puts the magnetic metals Cr, Fe and Co too low in energy beside many of their compounds, so one that has been made can seem unstable, most of all where that element is among its competing phases. In our tests, the formation energies of CoSb, Co₂P, Zr₂Co, HfCo₂, FeGe, FeSi and Cr₃Si lay about 0.1 to 0.2 eV per atom above measured ones, but those of Pt's alloys with Cr or Fe (CrPt₃, FePt, FePt₃ and Fe₃Pt) lay about as far below."], "caution": "Some of these results are doubtful; see the notes after them.", "values": {"formation_energy_eV_per_atom": -0.56, "energy_above_hull_meV_per_atom": 28, "cohesive_energy_eV_per_atom": 5.26, "band_gap_eV": 0.0, "states_at_fermi_level_per_eV_per_atom": 0.54, "unenhanced_sommerfeld_coefficient_mJ_per_K2_per_mol_of_atoms": 1.27, "density_g_per_cm3": 6.09, "volume_Å3_per_atom": 14.23, "magnetic_order": "antiferromagnetic", "kind_of_order_is_decided_in_this_method": true, "net_moment_μB_per_formula_unit": 0.0, "dimensions_of_bonding": 3, "is_polar": false, "nearest_neighbours_Å": {"Co–C": 1.74, "Co–Ge": 2.31, "Sc–C": 2.43}, "neighbours": {"Sc": "2 C at 2.43 Å (100° apart), 5 Ge (1 at 2.83, 2 at 2.85 and 2 at 2.98 Å), 6 Co at 2.92 to 3.28 Å and 6 Sc (1 at 3.14 and 5 at 3.65 to 3.72 Å) [1 more Ge at 3.61 Å]", "Co": "1 C at 1.74 Å, 3 Ge (2 at 2.31 and 1 at 2.37 Å), 2 Co at 2.72 Å and 5 Sc (2 at 2.92, 2 at 3.06 and 1 at 3.14 Å)", "Ge": "3 Co (2 at 2.31 and 1 at 2.37 Å), 1 Ge at 2.59 Å and 5 Sc (1 at 2.83, 2 at 2.85 and 2 at 2.98 Å)", "C": "2 Co at 1.74 Å (180° apart) and 4 Sc at 2.43 Å [CCo₂Sc₄ octahedron, angles 80 to 100°]"}, "lowest_mixture_of_other_formulas": [{"formula": "ScCoGe", "space_group": "Pnma", "share_of_atoms": 0.857, "formation_energy_eV_per_atom": -0.686, "structure_is_from": "the Materials Project"}, {"formula": "C", "share_of_atoms": 0.143}], "energy_above_that_mixture_meV_per_atom": 28}, "structure": {"cell": {"a": 10.295, "b": 3.725, "c": 6.501, "beta": 126.97}, "sites": [["Sc", "4i", 0.4409, 0, 0.7145], ["Co", "4i", 0.1952, 0, 0.0834], ["Ge", "4i", 0.1546, 0, 0.6846], ["C", "2a", 0, 0, 0]], "relaxed_in": "r²SCAN", "before_relaxation": {"source": "a calculated one from the Alexandria database", "space_group": "C2/m", "cell": {"a": 10.371, "b": 3.732, "c": 6.532, "beta": 126.58}, "sites": [["Sc", "4i", 0.441, 0, 0.716], ["Co", "4i", 0.1947, 0, 0.0824], ["Ge", "4i", 0.1548, 0, 0.6824], ["C", "2a", 0, 0, 0]]}}, "notes_on_the_results": {"notes": ["The formation energy is relative to hcp Sc (ferromagnetic in r²SCAN, unlike the real metal; the moments lower that metal by about 40 meV per Sc atom), ferromagnetic fcc Co (lower in r²SCAN than its usual form), diamond Ge and graphite.", "DFT often gives a metal weak moments that the real one lacks, so this one's may not be real."]}, "run_times": {"relaxation_and_ground_state": ["The learned potential PET-OMat, first guess at the structure, which DFT may not use (7 atoms): 11 s on 4 vCPUs (AMD EPYC).", "r²SCAN single point, 6 runs (7 atoms): from 6 s (96 k-points, spin-polarised) to 25 s (360 k-points, spin-polarised, light settings) on 4 vCPUs (AMD EPYC), summing to 93 s.", "r²SCAN single point, 12 runs: from 11 s (7 atoms, 1,152 k-points) to 34 s (14 atoms, 576 k-points, spin-polarised) on 16 vCPUs, summing to 3.6 min.", "r²SCAN relaxation, 5 runs (spin-polarised): from 14 s (7 atoms, 360 k-points, 5 steps) to 25 s (14 atoms, 200 k-points, 5 steps) on 16 vCPUs (AMD EPYC), summing to 92 s.", "r²SCAN single point with band energies (14 atoms, 576 k-points, bands at 327 k-points, spin-polarised): 59 s on 16 vCPUs (AMD EPYC).", "Together these used 1.8 vCPU-hours."]}}